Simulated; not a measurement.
{"formula": "InGaUCl6", "space_group": "P-31c", "property": "electric field gradients and quadrupole couplings", "method": {"name": "r²SCAN+U (U = 1 eV on uranium)", "program": "dft", "known_error": "In our tests on 74 crystals, none a known magnet or with a U, 83 quadrupole couplings lay typically 10% from the measured ones, but small ones can be far off, and in four salts with nearly degenerate d orbitals Fe's Mössbauer splittings were mostly 1.6 to 3 times too large."}, "notes": ["The gradients are for atoms at rest. Vzz is the tensor's principal value of largest size. A coupling is the size of eQVzz/h, for the isotope's tabulated quadrupole moment Q (Stone, IAEA, INDC(NDS)-0833, 2021).", "Spin–orbit coupling is left out, which can move the gradients at and beside In and U. In our tests it moved some heavy elements' by next to nothing, and Bi's in Bi₂Se₃ by over half.", "The gradients are those of the magnetic state, whose order, uneven filling of the orbitals or slight distortion can give a site a gradient or an asymmetry that the structure's symmetry forbids. Where it makes a site's atoms differ, the largest is given. An NQR line leaves out the hyperfine field of that order, which would split it.", "The remaining notes are on the crystal's structure and ground state.", "The ground state's moments on uranium are the spins alone, without the orbital moments that spin–orbit coupling brings. The real moments on uranium, and their order, may be quite different, or they may vanish.", "In our tests on UO₂, CeO₂ and CeF₃, the gap in r²SCAN+U was about 1 to 3 eV too narrow (against the measured gaps in Chen and Kaltsoyannis, J. Phys. Chem. C 126, 11426, 2022; Lukens et al., Chemical Science, 2023; and Itoh et al., Journal of Luminescence, 2009).", "With spin–orbit coupling a gap in r²SCAN+U is usually too narrow, so it needn't be nearer the real one than the gap without.", "r²SCAN+U can choose the wrong magnetic order, or give one to a crystal that really has none."], "caution": "The crystal's structure or ground state is in some doubt; see the notes after the results.", "values": {"sites": {"In": {"Vzz_1e21_V_per_m2": 0.94, "asymmetry": 0.0, "isotope": "115In", "quadrupole_coupling_size_MHz": 17.6, "highest_NQR_line_MHz": 2.94}, "Ga": {"Vzz_1e21_V_per_m2": 0.76, "asymmetry": 0.0, "isotope": "69Ga", "quadrupole_coupling_size_MHz": 3.13, "highest_NQR_line_MHz": 1.56}, "U": {"Vzz_1e21_V_per_m2": null}, "Cl": {"Vzz_1e21_V_per_m2": -4.05, "asymmetry": 0.71, "Vzz_axis": "at 81° to its shortest bond (to U)", "isotope": "35Cl", "quadrupole_coupling_size_MHz": 8.01, "highest_NQR_line_MHz": 4.33}}}, "structure": {"cell": {"a": 7.45, "c": 12.699}, "sites": [["In", "2b", 0, 0, 0], ["Ga", "2c", "1/3", "2/3", 0.25], ["U", "2d", "2/3", "1/3", 0.25], ["Cl", "12i", 0.0358, 0.3825, 0.6312]], "relaxed_in": "r²SCAN+U (U = 1 eV on uranium)", "starting_structure": "a calculated one from the Alexandria database"}, "ground_state": {"method": "r²SCAN+U", "program": "dft", "energy_above_hull_meV_per_atom": 122, "magnetic_order": "ferromagnetic", "kind_of_order_is_decided_in_this_method": false}, "notes_on_the_results": {"notes": ["In 10²¹ V/m², Vzz comes out as +12.3 (asymmetry 0.00) at U. That isn't given as a value, since the f shell may be partly filled, and this calculation can't be relied on for which of its orbitals are filled.", "By Löwdin's projections, Cl's p orbital along the axis of Vzz holds 1.85 electrons, and the two across it 1.75 each on average. These counts move charge from anions to cations, so they compare only between sites with like neighbours, and to about 0.03 electron. In our tests an imbalance of under 0.2 electron followed the gradient poorly.", "The remaining notes are on the crystal's structure and ground state.", "The magnetic order is undecided, since the lowest states are too close to rank with confidence. The spins lie 7.5 Å or more apart and hardly couple, so they would be paramagnetic at all but the lowest temperatures.", "The gap depends on the order: in r²SCAN+U and on the same k-points, another state, with opposed spins and no net moment, has a gap that is 0.17 eV wider.", "The electrons with a U may settle in several states, and this is the lowest that a search found in this cell."]}, "run_times": {"this_property": ["r²SCAN+U single point with electric field gradients (18 atoms, 75 k-points, spin-polarised): 24 s on 16 vCPUs (Intel Xeon).", "r²SCAN+U single point (18 atoms, 75 k-points, spin-polarised): 54 s on 16 vCPUs (Intel Xeon).", "Together these used 21 vCPU-minutes."]}}